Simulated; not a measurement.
{"title": "Selective deposition: binding and first reactions of pyridine on amorphous HfO₂ with 6.7 OH per nm²", "notation": "py is pyridine.", "series": [{"series": "Selective deposition: pyridine on each surface", "what_changes": "the surface"}, {"series": "Selective deposition: each inhibitor on amorphous HfO₂ with 6.7 OH per nm²", "what_changes": "the inhibitor"}], "method": {"slab": "The slab was cut from a glass that the learned potential PET-MAD-S 1.6 quenched from the melt, and that r²SCAN+rVV10 relaxed to zero stress. Its lower part is held, and carries three split water molecules. That potential placed the water, and annealed the slab, and r²SCAN+rVV10 then chose among several forms. For this record DFT relaxed all but the 49 held atoms of the slab's 105 (Hf₂₈H₁₄O₆₃), in a periodic cell of 11.05 by 10.82 Å at 92° (1.19 nm²) that is 32.5 Å high.", "dft": "Plane-wave PAW DFT, with a cutoff of 540 eV (around which the plane waves fade out), the Γ point alone, Gaussian smearing of 0.01 eV and a dipole correction. Each gas is one molecule in a box, at the same cutoff. Structures were converged on r²SCAN+rVV10's own forces, to 0.03 eV/Å unless a doubt says otherwise, by our optimiser, in which a learned potential only chooses the next point. Each energy is then a single point with a search for lower electronic states, magnetic ones included. The values in HSE06-D3(BJ), optB88-vdW, rev-vdW-DF2 and ωB97M-V are such single points on r²SCAN+rVV10's structures, and not those methods' own minima or saddles.", "search_for_poses": "Poses of the whole molecule were proposed by the learned potential PET-MAD-S 1.6.0 and another learned potential, from 240 starts and by brief heating. DFT relaxed 6 of the lowest. The bound state is the lowest that stayed whole, of those and of the reactions' own starts, and a lower one may exist.", "search_for_reactions": "None of the sorts of reaction that we search suits this molecule and face, so only its binding was calculated. That doesn't show that it can't react.", "states": "All of these are r²SCAN+rVV10's, unless a key names another method. An atom's number is its place in the cell, and a bonded neighbour is any atom within about 1.3 times the sum of the covalent radii, which at a saddle can be a mere contact. An imaginary wavenumber is from DFT's curvature along a direction that the optimiser's model gave, so its size is a lower limit. A slab's gap and edges are those of the whole thin slab at its k-points, surface states and underside included, so they aren't the material's own. Where a molecule has no bound empty level, its LUMO is a state of its box. The dipole is the whole cell's, and is positive where its positive end is on top. Positions are those of the molecule and the atoms that hold it, with the vacuum along +z."}, "known_errors": ["This method's transition states missed our check against measurements: r²SCAN+rVV10 put 18 of 19, mostly of small molecules on silicon and metals, lower against the gas than experiments do, and was off by 0.38 eV on average (76% of their mean size, or 3.7 decades in a rate at 250 °C), and rev-vdW-DF2 by 0.30 eV (59%). A second check judged r²SCAN+rVV10's mean errors by pass marks that we fixed beforehand. Its measurements are mostly of small molecules, and its desorptions mostly of weakly bound ones, near 200 K. The 55 free-energy barriers to desorption from metals were 22% off, mostly too high, which passes, but is no better than guessing one value for all (rev-vdW-DF2 was 30% off, mostly too low, and misses). Without Au and Ag r²SCAN+rVV10's error is 32%, which would miss. The 31 on bare oxides and graphite were 18% off, which passes (rev-vdW-DF2 was 29% off, and misses). The 20 prefactors of desorption were 1.5 decades off, mostly too high, which only just passes, but is no better than guessing one value for all. The 16 free-energy barriers to a first reaction on metals were 26% off, mostly too low, which misses (rev-vdW-DF2 was 26% off, mostly too low, and misses). The 14 free-energy barriers to a layer's decomposition on metals were 51% off, mostly too high, which misses, and is no better than guessing one value for all (rev-vdW-DF2 was 50% off, and misses). The worst was four times too high, in a perfect layer that left its fragments no free site, and 3 more layers gave no value. The 10 chances that a precursor reacts at a collision were 4.2 decades off, too high in 8, which misses, and is no better than guessing one value for all (rev-vdW-DF2 was 4.0 decades off, too high in 8, and misses). About half of those references are our estimates from the dose that saturates a face, whereas the calculation is for its best site. The 12 chances that H₂ or CH₄ reacts at a collision with a metal were 1.6 decades off, too high in 12, which passes (rev-vdW-DF2 was 1.0 decades off, too high in 10, and passes). The 43 full layers' densities were 27% off, which misses. On metals the outcome was right for 42 of 43 molecules that react on heating, and 18 of 27 that leave whole, which misses. Another 5 of its slowest cases hadn't ended. No rate was checked for a precursor of Mo, Ru or Hf, on a native oxide, or for any precursor on a layer.", "In r²SCAN+rVV10, 39 bound states moved by 0.02 eV on average (1% of the binding), and by 0.2 eV at most. The tops of 34 fastest reactions moved by 0.11 eV (11% of the barrier): four were lower by 0.1 to 0.5 eV, and three were higher, the worst by 0.8 and 1.2 eV. Once a slower reaction's top fell by 0.5 eV, which made it the fastest. Both searches share their potentials and their rules for sites, so they can miss the same path.", "Outside the rates, energies are electronic ones, extrapolated to no smearing, with no zero-point, thermal or entropy terms and no spin–orbit coupling. They hold for this slab and coverage, and the slab's size wasn't varied for this case.", "The face is one ideal slab, without steps, defects or impurities other than any that its description names, and it carries one such molecule in each cell.", "These are calculated steps on ideal slabs, and no forecast of whether or where a film grows, even where the methods agree. A rule that we built on such steps called 22 of 50 published cases of selective deposition rightly (44%), where always saying “no selectivity” gets 25."], "doubts": ["This is one patch of 1.2 nm² of one glass, whose sites differ from each other and from other patches'."], "binding": {"value": {"quantity": "adsorption energy, which is negative where it binds. With its sign turned it's the barrier to desorption, if none lies in the way of adsorption", "eV": {"r²SCAN+rVV10": -1.37, "HSE06-D3(BJ)": -1.48, "optB88-vdW": -1.4, "rev-vdW-DF2": -1.19, "ωB97M-V": -1.47}, "agreement": "The slab's 5 methods with dispersion agree on the sign, and span 0.29 eV, or 21% of r²SCAN+rVV10's value."}, "relaxed_poses_above_the_lowest_in_r²SCAN+rVV10_eV": "0.00, 0.00, 0.03, 0.03, 0.34, 0.34. These are the relaxations' own energies, before any search for a lower magnetic state.", "held_by": "1 bond between its N and the face's Hf", "shortest_distances_Å": {"its N to the face's Hf": 2.52}, "states": {"the surface alone": {"bonded_neighbours_Å": {"Hf73": "O59 1.95, O63 2.05, O76 2.08, O77 2.09, O66 2.20, O67 2.23"}, "bader_charges_e": {"Hf73": 2.67}, "gap_eV": {"r²SCAN+rVV10": 4.29, "HSE06-D3(BJ)": 5.31}, "band_edges_from_the_vacuum_eV": {"r²SCAN+rVV10": {"highest_filled": -5.69, "lowest_empty": -1.4}, "HSE06-D3(BJ)": {"highest_filled": -6.39, "lowest_empty": -1.07}}, "dipole_e_Å": 0.45}, "the free molecule": {"bonded_neighbours_Å": {"N109": "C108 1.33, C110 1.33", "C110": "H115 1.09, N109 1.33, C111 1.39"}, "bader_charges_e": {"N109": -1.24, "C110": 0.58}, "homo_lumo_gap_eV": {"r²SCAN+rVV10": 4.56, "HSE06-D3(BJ)": 5.78}}, "the bound molecule": {"bonded_neighbours_Å": {"Hf73": "O59 2.01, O63 2.06, O76 2.07, O77 2.11, O66 2.21, O67 2.30, N109 2.52", "N109": "C108 1.34, C110 1.34, Hf73 2.52", "C110": "H115 1.08, N109 1.34, C111 1.39"}, "bader_charges_e": {"Hf73": 2.7, "N109": -1.32, "C110": 0.54, "sum over the atoms from the gas": 0.04}, "gap_eV": {"r²SCAN+rVV10": 3.21, "HSE06-D3(BJ)": 4.3}, "dipole_e_Å": 0.71}}, "vibrations": {"method": "r²SCAN+rVV10, harmonic, with imaginary wavenumbers written as negative", "moving_atoms": "C5H5N", "zero_point_energy_less_the_reactants_eV": 0.06, "wavenumbers_per_cm": [3206, 3198, 3183, 3172, 3157, 1635, 1605, 1515, 1469, 1386, 1307, 1244, 1174, 1093, 1091, 1060, 1027, 1024, 1013, 977, 894, 775, 721, 666, 635, 437, 403, 170, 167, 125, 87, 58, 41]}, "positions_Å": "O59 6.98 -0.35 13.55; O63 8.85 1.71 14.19; O66 6.55 1.89 15.11; O67 8.25 -2.07 14.86; Hf73 7.95 0.18 15.24; O76 9.95 -0.32 15.35; O77 6.44 -0.18 16.67; C106 10.17 3.40 18.78; C107 9.00 3.77 18.13; C108 8.37 2.85 17.31; N109 8.84 1.61 17.10; C110 9.97 1.26 17.75; C111 10.66 2.12 18.59; H112 10.70 4.11 19.42; H113 8.59 4.77 18.23; H114 7.47 3.11 16.77; H115 10.34 0.26 17.54; H116 11.58 1.79 19.06"}, "rates": {"about": "Rates are by transition-state theory, from each named method's energies on r²SCAN+rVV10's structures, with a value for each temperature. The spread is the range of the methods' logarithms. rev-vdW-DF2 and optB88-vdW are close kin, so their agreement shows little. Gases are ideal, with their translation, rigid rotation, symmetry number and spin. Calculated vibrations are r²SCAN+rVV10's harmonic ones, of the whole molecule and of the surface's light atoms that it engages. A small imaginary one counts as real, and any under 50 cm⁻¹ is raised to that. Every site is taken to cover 0.2 nm², to match the calculated one, to ignore its neighbours and to trap each molecule that strikes it while it's empty. Desorption follows from that by detailed balance. “At once” marks a constant over kT/h, about 10¹³ s⁻¹, where this theory fails and no spread is given. Tunnelling, other conformers and a weakly bound molecule's free gliding are left out, so the spread isn't the whole error. These are single steps on an ideal face, and not rates of growth.", "celsius": [150, 250, 350, 450], "gas_pressure_Pa": 10, "log10_collisions_with_a_site_per_second": [4.5, 4.4, 4.4, 4.3], "the_whole_molecule": {"vibrations": "calculated", "entropy_of_adsorption_J_per_mol_K_at_250_C_and_1_bar": -169, "desorption": {"log10_prefactor_per_second_at_250_C": 17.0, "arrhenius_activation_energy_eV_at_250_C": {"r²SCAN+rVV10": 1.24, "rev-vdW-DF2": 1.06, "optB88-vdW": 1.28, "HSE06-D3(BJ)": 1.36, "ωB97M-V": 1.34}, "log10_rate_constant_per_second": {"r²SCAN+rVV10": [2.2, 5.1, 7.0, 8.3], "rev-vdW-DF2": [4.3, 6.8, 8.4, 9.6], "optB88-vdW": [1.8, 4.7, 6.7, 8.1], "HSE06-D3(BJ)": [0.9, 4.0, 6.1, 7.5], "ωB97M-V": [1.0, 4.1, 6.2, 7.6], "spread": [3.4, 2.8, 2.3, 2.1]}}, "log10_share_of_sites_taken_if_it_did_not_react": {"r²SCAN+rVV10": [0.0, -0.7, -2.6, -4.0], "rev-vdW-DF2": [-0.2, -2.4, -4.0, -5.2], "optB88-vdW": [0.0, -0.5, -2.3, -3.8], "HSE06-D3(BJ)": [0.0, -0.1, -1.7, -3.2], "ωB97M-V": [0.0, -0.2, -1.8, -3.3], "spread": [0.2, 2.3, 2.3, 2.0]}}}, "run_times": ["placing of the adsorbate's starts, by geometry alone: 2 s on 4 vCPUs (AMD EPYC).", "relaxations with a learned potential, and not DFT, 2 runs (116 atoms): 1 to 62 s each on one shared H100.", "anneals by molecular dynamics, and relaxations with a learned potential, and not DFT (116 atoms): 29 s on one shared H100.", "search for poses with the learned potential PET-MAD-S 1.6.0 and D3 (116 atoms): 1,614 s on 16 vCPUs (AMD EPYC).", "r²SCAN+rVV10 relaxation, with the learned potential PET-MAD choosing the steps, 8 runs (105 to 116 atoms): 46 to 64 s each on 16 vCPUs (AMD EPYC).", "r²SCAN+rVV10 single point, with a search for lower electronic states, 3 runs (105 to 116 atoms): 84 to 174 s each on 16 vCPUs (AMD EPYC).", "r²SCAN+rVV10 relaxation of a molecule in the DFT code, with the learned potential PET-MAD choosing the steps (11 atoms): 21 s on 8 vCPUs (AMD EPYC).", "r²SCAN+rVV10 single point of a molecule in the DFT code, with a search for lower electronic states (11 atoms): 37 s on 8 vCPUs (AMD EPYC).", "r²SCAN+rVV10 force constants by finite differences in the DFT code (116 atoms): 774 s on 16 vCPUs (AMD EPYC).", "r²SCAN+rVV10 force constants by finite differences in the DFT code (11 atoms): 182 s on 8 vCPUs (AMD EPYC).", "rev-vdW-DF2 single point, with a search for lower electronic states, 2 runs (105 to 116 atoms): 45 to 54 s each on 16 vCPUs (AMD EPYC).", "optB88-vdW single point, with a search for lower electronic states, 2 runs (105 to 116 atoms): 53 to 69 s each on 16 vCPUs (AMD EPYC).", "HSE06-D3(BJ) single point, with a search for lower electronic states, 2 runs (105 to 116 atoms): 22 to 25 s each on one H200.", "ωB97M-V single point, with a search for lower electronic states, 2 runs (105 to 116 atoms): 43 to 48 s each on one H200.", "rev-vdW-DF2 single point of a molecule in the DFT code, with a search for lower electronic states (11 atoms): 18 s on 8 vCPUs (AMD EPYC).", "optB88-vdW single point of a molecule in the DFT code, with a search for lower electronic states (11 atoms): 22 s on 8 vCPUs (AMD EPYC).", "HSE06-D3(BJ) single point of a molecule in the DFT code, with a search for lower electronic states (11 atoms): 22 s on 8 vCPUs (AMD EPYC).", "ωB97M-V single point of a molecule in the DFT code, with a search for lower electronic states (11 atoms): 49 s on 8 vCPUs (AMD EPYC)."]}